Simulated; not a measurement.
{"formula": "TbPtSb", "space_group": "F-43m", "property": "self-trapping of a carrier as a small polaron", "of": {"carrier": "hole"}, "method": {"name": "r²SCAN supercell at one k-point, searched from several distortions in PBEsol, with the carrier's self-interaction avoided by taking its energy from an orbital of the distorted, neutral cell and its forces from a run with a twentieth of it", "program": "VASP 6.6.1, with our DFT code for the permittivities", "known_error": "In 34 cases in oxides and halides, of which only three were free holes, it agreed with measurement on whether a carrier traps itself."}, "notes": ["The values leave out spin–orbit coupling.", "The remaining notes are on the crystal's structure and ground state.", "Tb is calculated as trivalent, with its 4f electrons held in the core, so their moment and levels are left out. Its PAW file is pslibrary's, regenerated with an added f projector that was set by agreement with VASP.", "The ground state's band edges weren't searched for again with spin–orbit coupling, so its gap with that may be too wide. The ground state's two gaps alone don't show whether spin–orbit coupling has inverted the bands.", "With spin–orbit coupling a gap in r²SCAN is usually too narrow, unless the bands are inverted, so it needn't be nearer the real one than the gap without.", "The ground state's values with spin–orbit coupling are our DFT code's without it, plus the changes that VASP finds in r²SCAN, since our DFT code can't add it with our PAW files that hold 4f electrons in the core."], "caution": "The crystal's structure or ground state is in some doubt; see the notes after the results.", "structure": {"cell": {"a": 6.59}, "sites": [["Tb", "4a", 0, 0, 0], ["Pt", "4c", 0.25, 0.25, 0.25], ["Sb", "4b", 0.5, 0.5, 0.5]], "relaxed_in": "r²SCAN", "starting_structure": "a calculated one from the Materials Project"}, "values": {"trapping_energy_eV": 0.0}, "ground_state": {"method": "r²SCAN", "program": "our DFT code", "energy_above_hull_meV_per_atom": 0, "magnetic_order_without_4f_moments": "none"}, "notes_on_the_results": {"notes": ["The supercell has 48 atoms, and its images lie 11.4 Å apart. In that cell, at one mean-value k-point, away from Γ, VASP relaxed three starting distortions with PBEsol, in which none bound the hole, and then the likeliest of them with r²SCAN. In r²SCAN, at that k-point, the undistorted cell's highest filled orbital is 46% on Tb, 35% on Pt and 19% on Sb, counting only what lies within spheres about the atoms.", "No self-trapped hole was found. From the likeliest starting structure it spread too far to count as localised in both functionals, even when the forces that it exerts on the atoms were artificially increased. So the trapping energy is given as 0. A large polaron, wider than the cell, isn't ruled out.", "A starting distortion around a single atom was calculated for Tb, Pt and Sb. Much of the valence-band top lies on Pt. The 4f shell of Tb is frozen, so the hole can't go into it here. If it does in the real crystal, it is trapped more deeply.", "The remaining notes are on the crystal's structure and ground state.", "Without spin–orbit coupling, a narrow gap in r²SCAN of a compound of Sb, Te, Hg or Tl can be too wide as well as too narrow."]}, "run_times": {"this_property": ["Our DFT code, r²SCAN single point (3 atoms, 5×5×5 k-mesh): 4 s on 4 vCPUs (Intel Xeon).", "Our DFT code, r²SCAN DFPT Γ-point phonons, permittivity and Born charges with their ground state (3 atoms, 8×8×8 k-mesh, 10×10×10 non-uniform k-mesh for the field's response in a reduced basis): 2.0 min on 4 vCPUs (AMD EPYC)."]}}